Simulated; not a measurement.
{"formula": "C4H11NO2", "space_group": "P2_1/c", "property": "spin–orbit splittings at the band edges", "method": {"name": "r²SCAN with spin–orbit coupling", "program": "dft", "known_error": "In our tests on 11 semiconductors with no atom heavier than tellurium, r²SCAN's split-off energies were typically 5% under the measured ones (in Carrier and Wei, arXiv:cond-mat/0403409), while its gaps are usually too narrow, and its spin splittings have had only one test against measurement (Sakano et al., arXiv:1205.3005)."}, "notes": ["The bands, and so the gap, were made self-consistent with spin–orbit coupling, with no atom moved.", "The crystal has an inversion, which with time reversal keeps every level twofold, so no band's spins are split.", "The remaining notes are on the crystal's structure and ground state.", "In a crystal of molecules, the gap in r²SCAN+rVV10 was typically 35 to 45% narrower than by G₀W₀ in our tests."], "values": {"r²SCAN_gap_without_the_coupling_eV": 5.83, "r²SCAN_gap_with_the_coupling_eV": 5.83, "valence_top_at": "Γ", "conduction_bottom_at": "Γ", "valence_spin_splitting_meV": 0, "valence_spin_splitting_coefficient_α_eV_Å": 0, "conduction_spin_splitting_meV": 0, "conduction_spin_splitting_coefficient_α_eV_Å": 0}, "structure": {"cell": {"a": 5.919, "b": 10.5, "c": 10.301, "beta": 123.67}, "sites": [["C", "4e", 0.0326, 0.1416, 0.3712], ["C", "4e", 0.0848, 0.1495, 0.2418], ["C", "4e", 0.1692, 0.6076, 0.4119], ["C", "4e", 0.3296, 0.0683, 0.2811], ["H", "4e", -0.0145, 0.0428, 0.3833], ["H", "4e", -0.0024, 0.1597, 0.7065], ["H", "4e", 0.1448, 0.7009, 0.1627], ["H", "4e", 0.1415, 0.6186, 0.5078], ["H", "4e", 0.2142, 0.5077, 0.4066], ["H", "4e", 0.2117, 0.2013, 0.5918], ["H", "4e", 0.317, 0.191, 0.8295], ["H", "4e", 0.3431, 0.6649, 0.4362], ["H", "4e", 0.3615, 0.079, 0.1861], ["H", "4e", 0.4602, 0.6017, 0.875], ["H", "4e", 0.511, 0.1046, 0.3886], ["O", "4e", 0.263, 0.1871, 0.5127], ["O", "4e", 0.2838, 0.5606, 0.7997], ["N", "4e", 0.1508, 0.2187, 0.725]], "relaxed_in": "r²SCAN+rVV10", "starting_structure": "a measured one from the Crystallography Open Database"}, "ground_state": {"method": "r²SCAN+rVV10", "program": "dft", "energy_above_hull_meV_per_atom": 115, "magnetic_order": "none"}, "notes_on_the_results": {"notes": ["Without the coupling, neither edge is a threefold level that lies clear of the other bands, so no split-off energy is given.", "The remaining notes are on the crystal's structure and ground state.", "Its volume ends 7% smaller than in the measured structure from which it began. The calculation leaves out thermal and zero-point expansion."]}, "run_times": {"this_property": ["r²SCAN single point, 2 runs (72 atoms): 7 s (24 k-points) and 16 s (84 k-points) on 16 vCPUs (AMD EPYC).", "r²SCAN single point with band energies, 2 runs (72 atoms, 24 k-points): 10 s (bands at 5 k-points) and 23 s (bands at 74 k-points) on 16 vCPUs (AMD EPYC).", "r²SCAN+SOC single point with band energies (72 atoms, 24 k-points, with a search for the band edges over many further k-points): 27 s on 16 vCPUs (AMD EPYC).", "Together these used 22 vCPU-minutes."]}}